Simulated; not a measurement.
{"formula": "Ca2AlTaO6", "space_group": "I4/m", "property": "dielectric response", "method": {"name": "r²SCAN perturbation theory, at 0 K", "program": "dft"}, "notes": ["The indices and the reflectance, at normal incidence, hold well below the gap and above the vibrations, and the polarisability is by Clausius and Mossotti's relation. A single permittivity is a mean over directions, and the single index and the reflectance follow from the mean electronic permittivity. The principal indices are listed lowest first, and the birefringence is their spread.", "Tensors have x along a and y in the plane of a and b, and a Born tensor is that of the atom at its site's listed position, with a row for each direction of the field. An element's sites are numbered in the structure's order.", "The listed frequencies are harmonic, at Γ and transverse, with each degenerate set given once, and a negative one is imaginary. Stability away from Γ wasn't calculated.", "The values leave out spin–orbit coupling.", "The remaining notes are on the crystal's structure and ground state.", "In a wide-gap oxide of Ti, V, Nb, Ta, Mo or W, the gap in r²SCAN is typically 0 to 15% below the measured edge of absorption, by our tests.", "With spin–orbit coupling a gap in r²SCAN is usually too narrow, so it needn't be nearer the real one than the gap without."], "structure": {"cell": {"a": 5.36, "c": 7.723}, "sites": [["Ca", "4d", 0, 0.5, 0.25], ["Al", "2a", 0, 0, 0], ["Ta", "2b", 0, 0, 0.5], ["O", "4e", 0, 0, 0.2448], ["O", "8h", 0.1916, 0.2986, 0]], "relaxed_in": "r²SCAN", "starting_structure": "a calculated one, made by putting other elements into a structure from the Materials Project or the Crystallography Open Database and relaxing it with the learned potential PET-OMat"}, "values": {"static_permittivity": null, "electronic_permittivity": 4.01, "ionic_permittivity": null, "refractive_index": 2.0, "principal_refractive_indices": [1.993, 1.993, 2.022], "birefringence": 0.029, "reflectance_below_the_gap": 0.111, "electronic_polarisability_Å3_per_formula_unit": 13.3, "static_permittivity_tensor": null, "electronic_permittivity_tensor": [[3.97, 0, 0], [0, 3.97, 0], [0, 0, 4.09]], "born_charges_e": [{"site": "Ca", "mean": 2.5, "tensor": [[2.41, -0.09, 0], [0.09, 2.41, 0], [0, 0, 2.66]]}, {"site": "Al", "mean": 3.81, "tensor": [[3.79, 0.33, 0], [-0.33, 3.79, 0], [0, 0, 3.84]]}, {"site": "Ta", "mean": 6.03, "tensor": [[6.03, -0.12, 0], [0.12, 6.03, 0], [0, 0, 6.04]]}, {"site": "O1", "mean": -2.46, "tensor": [[-1.83, -0.07, 0], [0.07, -1.83, 0], [0, 0, -3.72]]}, {"site": "O2", "mean": -2.48, "tensor": [[-3.11, -0.86, 0], [-0.92, -2.37, 0], [0, 0, -1.94]]}], "infrared_active_frequencies_cm-1": [152, 212, 268, 291, 292, 441, 455, 651, 680], "permittivity_that_each_adds": null, "other_optical_frequencies_cm-1": [-106, 192, 212, 270, 319, 474, 484, 608, 618, 878], "highest_polar_longitudinal_frequency_cm-1": 827}, "ground_state": {"method": "r²SCAN", "program": "dft", "energy_above_hull_meV_per_atom": 15, "magnetic_order": "none"}, "notes_on_the_results": {"notes": ["The static permittivity is too unsure to count as a result. A vibration at Γ is imaginary, at 106i cm⁻¹, so in r²SCAN the crystal would distort, unless zero-point motion or heat holds it. The ions' response holds only at a minimum. As calculated, the static permittivity would be 29.1 in the plane of a and b and 19.8 along c, with a mean of 26.0.", "The lowest optical vibration's kinetic energy is 92% O, and the highest one's 100% O.", "By site, the lowest vibration's kinetic energy is 53% O1 and 39% O2.", "The structure's symmetry forbids piezoelectricity.", "The remaining notes are on the crystal's structure and ground state.", "The crystal lies 15 meV per atom above another structure of this formula, one from OQMD in space group P2_1/c."], "on_the_method": {"known_error": "In our tests against measurements, in r²SCAN, electronic permittivities under 5, in transition metals' compounds, were typically 10% off (4 crystals)."}}, "run_times": {"this_property": ["r²SCAN DFPT Γ-point phonons, permittivity and Born charges with their ground state (10 atoms, 75 k-points, further k-points of its own for the field's response): 10 s on 16 vCPUs (AMD EPYC)."]}}